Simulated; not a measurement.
{"formula": "La3CrAl3Ge2", "space_group": "P-62m", "property": "magnetic ground state among collinear orders", "method": {"name": "r²SCAN", "program": "dft", "known_error": "On metals of V to Ni other than oxides and halides in our tests, it told rightly whether a magnet has a net moment or is an antiferromagnet in 82 of 96, made strong magnets' net moments 14% too large on average, and gave moments to 13 of 22 that have no magnetic order. Its competing phases and elements may have used any of our builds. Put on one zero, their energies agreed within 0.13 meV per atom in nine of ten, but about one magnetic run in fifty ended in another state."}, "notes": ["The moments are spins alone, and a site's is that within a sphere whose radius is about 0.4 of its atom's shortest bond.", "r²SCAN puts the magnetic metals Cr, Fe and Co too low in energy beside many of their compounds, so one that has been made can seem unstable, most of all where that element is among its competing phases.", "Plain r²SCAN's moments in the antiferromagnetic metals that we tested were about right where the measured ones are large, but 1 to 2 μB too high where those are about 2 μB or less. Plain r²SCAN also gives moments, small or large, to many metals that have no magnetic order."], "caution": "Some of these results are doubtful; see the notes after them.", "structure": {"cell": {"a": 7.286, "c": 4.481}, "sites": [["La", "3f", 0.4082, 0, 0], ["Cr", "1a", 0, 0, 0], ["Al", "3g", 0.7703, 0, 0.5], ["Ge", "2d", "1/3", "2/3", 0.5]], "relaxed_in": "r²SCAN", "starting_structure": "a calculated one from the Alexandria database"}, "values": {"magnetic_order": "antiferromagnetic", "kind_of_order_is_decided_in_this_method": true, "net_moment_μB_per_formula_unit": 0.0, "site_moments_μB": {"Cr": [3.27, -3.27], "Al": [0.07, -0.07, 0.0]}, "list_of_orders": [{"order": "the ground state's order (spins opposed in half of the Cr–Cr pairs at 4.48 Å and none at 7.28 Å)", "energy_meV_per_magnetic_atom": -18.8}, {"order": "parallel spins", "energy_meV_per_magnetic_atom": 0}, {"order": "spins opposed in none of the Cr–Cr pairs at 4.48 Å and 2/3 at 7.28 Å", "energy_meV_per_magnetic_atom": 1.1}, {"order": "spins opposed in all of the Cr–Cr pairs at 4.48 Å and none at 7.28 Å", "energy_meV_per_magnetic_atom": 23}]}, "ground_state": {"method": "r²SCAN", "program": "dft", "energy_above_hull_meV_per_atom": 44}, "notes_on_the_results": {"notes": ["By their coarse meshes of k-points, the list's energies can be several meV off.", "Spins are opposed in half of the Cr–Cr pairs at 4.48 Å. The spins form (001) layers 4.5 Å apart, two up and two down.", "This is the lowest state found from five collinear starts. The list's distances and energies, per Cr, are from rougher runs with fewer k-points, on the structure relaxed from parallel spins. With the two compared states relaxed and with the full k-points, this state lies 31 meV per Cr below parallel spins. The list leaves out further states, from +54 up.", "In its magnetic order, a distortion shifts atoms by up to 0.04 Å, which is averaged out in the structure that is given."]}}